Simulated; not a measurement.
{"formula": "YPd2Au4", "space_group": "I4/mmm", "property": "Mössbauer parameters", "of": {"nucleus": "197Au"}, "method": {"name": "r²SCAN", "program": "dft", "known_error": "Those of linear gold(I) were 11 to 38% too small, and those of square-planar gold(III) up to 1.9 mm/s off, most of all where the measured one is near zero."}, "notes": ["Spin–orbit coupling is left out, which can move the gradients at and beside Au. In our tests it moved some heavy elements' by next to nothing, and Bi's in Bi₂Se₃ by over half.", "The line was fitted to shifts from −1.47 to +2.45 mm/s, so one outside that range may be further off."], "structure": {"cell": {"a": 6.937, "c": 5.357}, "sites": [["Y", "2a", 0, 0, 0], ["Pd", "4d", 0, 0.5, 0.25], ["Au", "8h", 0.3006, 0.3006, 0]], "relaxed_in": "r²SCAN", "starting_structure": "a calculated one from the Alexandria database"}, "values": {"sites": {"Au": {"isomer_shift_mm_per_s": null, "quadrupole_splitting_mm_per_s": 2.35, "Vzz_1e21_V_per_m2": 20.3, "asymmetry": 0.76, "Vzz_axis": "at right angles to c (towards a neighbouring Y)"}}}, "ground_state": {"method": "r²SCAN", "program": "dft", "energy_above_hull_meV_per_atom": 38, "magnetic_order": "none"}, "notes_on_the_results": {"notes": ["The parameters are for atoms at rest. Velocities are for the γ ray of 77.3 keV. The splitting has the sign of eQVzz, for the ground level's tabulated quadrupole moment Q of +547 mb (Stone, IAEA, INDC(NDS)-0833, 2021).", "At Au the isomer shift comes out as +2.62 mm/s.", "By Löwdin's projections in the DFT code, Au's d orbitals hold 9.70 electrons, and dxy + dx²−y² − (dxz + dyz)/2 − dz² is +0.02, with z along the axis of Vzz. These counts move charge from anions to cations, so they compare only between sites with like neighbours, and to about 0.03 electron. A positive imbalance makes Vzz more positive, but uneven p orbitals, which aren't counted, often outweigh it.", "The isomer shift is against a source in Pt, from the density at the nucleus by a straight line that is fitted to the measured shifts of 12 sites. It misses those by nearly a fifth of their range, so the shift isn't given as a value."]}, "run_times": {"this_property": ["r²SCAN single point with electric field gradients (7 atoms, 15×15×15 k-mesh): 94 s on 4 vCPUs (Intel Xeon).", "r²SCAN single point with electric field gradients on a coarser k-mesh as a check (7 atoms, 1,536 k-points): 26 s on 4 vCPUs (Intel Xeon).", "r²SCAN single point (7 atoms, 9×9×9 k-mesh): 18 s on 4 vCPUs (AMD EPYC).", "Together these used 9.2 vCPU-minutes."]}}